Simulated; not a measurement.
{"material": "Ruddlesden–Popper Ca₂HfO₄, stress-free", "wanted": "its permittivity, soft modes and gap, as a capacitor's dielectric", "series": ["Ruddlesden–Popper A₂HfO₄, stress-free: A changes", "Ruddlesden–Popper Ca₂MO₄, stress-free: M changes", "Ruddlesden–Popper Caₙ₊₁HfₙO₃ₙ₊₁, stress-free: n changes"], "method": "Plane-wave PAW DFT in VASP 6.6.1 (a patched build, r10), at 0 K and without spin, in a neutral periodic cell, Ca₈Hf₄O₁₆. It has a cutoff of 600 eV, mostly the GW potentials, a correction for Pulay stress, and 8 k-points, moved a quarter of a step off Γ. The learned potential PET-MAD searched for distortions from 34 shaken starts, and PBEsol relaxed its lowest minimum. Each functional relaxed the atoms and the lattice itself, and went on downhill wherever a vibration at Γ was unstable, alone or with a strain, whose stiffness was taken from the learned potential. So only distortions with this cell's period were tried. Force constants are by central differences: along all 81 directions in PBEsol, and along the soft and polar ones (10 in r²SCAN+rVV10 and 10 in the LDA) in the others, with PBEsol's between the rest. Optical permittivities and Born charges are by perturbation theory, which VASP doesn't have for meta-GGAs. So each permittivity that is labelled r²SCAN+rVV10 has that functional's structure and forces, but PBEsol's optical part and Born charges on that structure. For fields of 1 MV/cm, the atoms are relaxed at fixed strain under the field's forces on their zero-field Born charges, with the symmetry that the field leaves. Gaps are on a finer mesh through Γ. A hybrid's is for the r²SCAN+rVV10 structure, as PBEsol's gap there plus the hybrid's change from it on a coarse mesh. The dielectric-dependent hybrid is PBE0 with its share of exact exchange set to 1 over PBEsol's mean optical permittivity there.", "definitions": "Permittivities are relative and at fixed strain, for one domain with classical ions at 0 K, and have no part from moving walls, hopping defects or carriers. a, b and c are the conventional axes of the ideal Ruddlesden–Popper structure, as this cell deforms them. Where it shears them, values along a, b and c are along the three perpendicular directions that lie nearest to them. A mean is a third of the trace. A numerical range is for every force constant being 0.1 eV/Å² stiffer or softer, and a permittivity is given as over a value where a direction that carries a dipole is too flat to resolve. The permittivity between two fields is the change in electric displacement over the change in field, each applied to the relaxed cell. An axis's soft mode is the lowest transverse vibration that gives at least a tenth of the ions' permittivity along it, or else the one that gives most. Where several give about a tenth, a slight change in the forces can change which that is. A negative frequency is an imaginary one. A polar distortion is one that allows a polarisation which the ions on their ideal sites wouldn't, and may be only a dopant's off-centring. Shifts are from the nearest ideal sites, less the anions' mean shift. Their polarisation has no part from the electrons, and includes that of the atoms that move around a dopant or vacancy, which isn't ferroelectricity. Space groups hold within 0.012 Å, and coordinations are Hoppe's effective ones. A cell's framework is the bonds of the cations on Hf's sites, up to 1.3 times each one's mean length. The cell counts as its phase while it keeps most of the ideal framework's bonds, gains few others, and keeps roughly its shape, so it may be tilted, distorted, or rebuilt around a dopant.", "known_errors": ["Against measurements, where the first method is judged by marks that were set beforehand. In these checks alone, a cell with any polar distortion counts as having a 1/ε of 0, since none of the measured crystals is ferroelectric.", "1/ε of zirconates, hafnates, scandates and like perovskites at room temperature, in r²SCAN+rVV10, PBEsol and the LDA: 22 values are off by a mean 10%, 13% and 11%, or with signs −2.5%, −8% and −2.3% (mark 20%). That passes.", "1/ε between undoped oxides or their axes, in r²SCAN+rVV10, PBEsol and the LDA: 20 changes are off by 23%, 24% and 26% of their mean size (mark 50%); the sign is right in 20, 20 and 20 of 20 (mark 80%). That passes. Scored again afterwards, with each polar cell's own permittivity: 20 changes are off by 24%, 26% and 26% of their mean size; the sign is right in 20, 19 and 20 of 20.", "The permittivity in a field has no check against measurements for such oxides.", "Undoped oxides' soft modes at room temperature, in r²SCAN+rVV10, PBEsol and the LDA: 11 values are off by a mean 17%, 27% and 15%, or with signs −14%, −27% and −9% (mark 15%). That misses.", "Undoped oxides' lattice constants at room temperature, in r²SCAN+rVV10, PBEsol and the LDA: 12 values are off by a mean 0.2%, 0.3% and 1.2%, or with signs −0.2%, −0.3% and −1.2% (mark 0.5%). That passes.", "Undoped oxides' optical permittivity, which for the first method is PBEsol's on its structure, in r²SCAN+rVV10, PBEsol and the LDA: 7 values are off by a mean 15%, 16% and 15%, or with signs 15%, 16% and 15% (mark 10%). That misses.", "Undoped oxides' gaps, mostly optical ones, in HSE06, the dielectric-dependent hybrid, r²SCAN+rVV10, PBEsol and the LDA: 18 values are off by a mean 8%, 6%, 29%, 42% and 40%, or with signs −2.6%, 3.0%, −29%, −42% and −40% (mark 10%); 11 changes are off by 38%, 20%, 38%, 48% and 43% of their mean size (mark 50%); the sign is right in 10, 11, 10, 9 and 10 of 11 (mark 80%). That passes.", "A ferroelectric cell's permittivity is that of one frozen domain. So a dopant or strain that makes it more polar can lower it here, and yet raise it at room temperature, by bringing the Curie point nearer. No such permittivity has a check against measurements.", "A finer k-mesh moved a soft mode's force constant by up to 0.1 eV/Å² in rutile, anatase and SrTiO₃, which is about 3% of a permittivity of 100, and 30% of one of 1,000. Equivalent axes can differ by as much. Four cases were repeated whole on finer meshes, which moved their gaps by under 1%.", "In the first 63 repeats in Quantum ESPRESSO, with other potentials, PBEsol's 1/ε differed by a median 3%. Soft crystals differed more: KTaO₃'s permittivity was about 330 here and 2,500 there, and BaO's 109 and 75.", "The learned potential slightly favours polar forms. Of the first 135 cells that were searched again from another seed, two ended lower, by 1 and 4 meV per formula unit. "], "static_permittivity_along_a_b_c": {"r²SCAN+rVV10": [19.3, 19.3, 13.6], "PBEsol": [20.9, 20.9, 14.5], "LDA": [19.7, 19.7, 14.2]}, "mean_static_permittivity": {"r²SCAN+rVV10": 17.4, "PBEsol": 18.8, "LDA": 17.9}, "principal_static_permittivities": {"r²SCAN+rVV10": [13.6, 18.6, 19.9], "PBEsol": [14.5, 20.3, 21.5], "LDA": [14.2, 19.2, 20.2]}, "optical_permittivity_along_a_b_c": {"PBEsol on the r²SCAN+rVV10 structure": [4.06, 4.06, 4.0], "PBEsol": [4.06, 4.06, 3.99], "LDA": [4.1, 4.1, 4.02]}, "along b (the most polarisable axis in PBEsol)": {"static_permittivity's_numerical_range": {"r²SCAN+rVV10": [18.9, 19.6], "PBEsol": [20.5, 21.3], "LDA": [19.3, 20.0]}, "permittivity_between_fields_of_±1_MV_per_cm": {"r²SCAN+rVV10": 19.2, "PBEsol": 20.9, "LDA": 19.6}, "polarisation_gained_in_each_field_uC_per_cm2": {"r²SCAN+rVV10": [1.61, 1.61], "PBEsol": [1.76, 1.76], "LDA": [1.65, 1.65]}, "energy_stored_in_each_field_J_per_cm3": {"r²SCAN+rVV10": [0.8, 0.8], "PBEsol": [0.88, 0.88], "LDA": [0.82, 0.82]}}, "soft_mode_along_a_b_c_per_cm": {"r²SCAN+rVV10": [100, 100, 190], "PBEsol": [93, 93, 183], "LDA": [95, 95, 186]}, "its_share_of_the_ions'_permittivity": {"r²SCAN+rVV10": [0.11, 0.11, 0.21], "PBEsol": [0.11, 0.11, 0.26], "LDA": [0.12, 0.12, 0.23]}, "the_cell's_lowest_and_highest_optical_vibration_per_cm": {"PBEsol": [65, 753]}, "gap_eV": {"r²SCAN+rVV10": 4.94, "PBEsol": 4.37, "LDA": 4.33, "HSE06": 6.1, "dielectric-dependent hybrid": 6.84}, "dielectric-dependent_hybrid's_share_of_exact_exchange": 0.248, "space_group": {"r²SCAN+rVV10": "Pbca", "PBEsol": "Pbca", "LDA": "Pbca"}, "a_b_c_A": {"r²SCAN+rVV10": [4.019, 4.019, 11.803], "PBEsol": [4.019, 4.019, 11.767], "LDA": [3.982, 3.982, 11.623]}, "angles_deg": {"r²SCAN+rVV10": [90.0, 90.0, 91.3], "PBEsol": [90.0, 90.0, 91.3], "LDA": [90.0, 90.0, 91.5]}, "volume_per_formula_unit_A3": {"r²SCAN+rVV10": 95.29, "PBEsol": 95.0, "LDA": 92.14}, "mean_polar_shift_of_Hf_along_a_b_c_A": {"r²SCAN+rVV10": [0.0, 0.0, 0.0], "PBEsol": [0.0, 0.0, 0.0], "LDA": [0.0, 0.0, 0.0]}, "mean_angle_at_the_anions_that_join_octahedra_deg": {"r²SCAN+rVV10": 147.7, "PBEsol": 147.4, "LDA": 146.7}, "what_explains_them_in_r²SCAN+rVV10": {"by_element": {"Ca": {"mean_bond_A": 2.355, "shortest_bond_A": 2.243, "coordination": 5.2, "largest_shift_A": 0.36, "mean_PBEsol_born_charge_along_a_b_c_e": [2.31, 2.32, 2.5]}, "Hf": {"mean_bond_A": 2.085, "shortest_bond_A": 2.071, "coordination": 6.0, "largest_shift_A": 0.0, "mean_PBEsol_born_charge_along_a_b_c_e": [5.51, 5.51, 4.83]}, "O": {"largest_shift_A": 0.61, "mean_PBEsol_born_charge_along_a_b_c_e": [-2.54, -2.54, -2.46]}}, "framework's_bonds": {"ideal": 24, "lost": 0, "new": 0}, "valence_edge": {"over_the_mean_potential_at_the_oxygen_cores_eV": 121.34, "elements'_shares": {"O": 0.93, "Ca": 0.05}}, "conduction_edge": {"over_the_mean_potential_at_the_oxygen_cores_eV": 126.28, "elements'_shares": {"Hf": 0.76, "Ca": 0.19, "O": 0.05}}}, "r²SCAN+rVV10_structure": {"cell_A": [[3.972, 3.972, 0.0], [4.066, -4.066, 0.0], [0.0, 0.0, -11.803]], "fractional_positions": {"Ca": "0.0096 0.4443 0.1549; 0.9904 0.5557 0.8451; 0.4904 0.9443 0.1549; 0.5096 0.0557 0.8451; 0.0096 0.0557 0.6549; 0.9904 0.9443 0.3451; 0.4904 0.5557 0.6549; 0.5096 0.4443 0.3451", "Hf": "0.0000 0.5000 0.5000; 0.5000 0.0000 0.5000; 0.0000 0.0000 0.0000; 0.5000 0.5000 0.0000", "O": "0.0964 0.4583 0.6681; 0.9036 0.5417 0.3319; 0.1969 0.1989 0.4658; 0.0964 0.0417 0.1681; 0.9036 0.9583 0.8319; 0.4036 0.9583 0.6681; 0.5964 0.0417 0.3319; 0.1969 0.3011 0.9658; 0.3031 0.6989 0.4658; 0.3031 0.8011 0.9658; 0.6969 0.3011 0.5342; 0.8031 0.8011 0.5342; 0.4036 0.5417 0.1681; 0.5964 0.4583 0.8319; 0.8031 0.6989 0.0342; 0.6969 0.1989 0.0342"}}, "run_times": ["a search with the learned potential PET-MAD, 3 runs (16 to 28 atoms): 34 to 146 s each on 16 vCPUs (AMD EPYC, Intel Xeon).", "PBEsol relaxation in VASP, 6 runs (16 to 28 atoms): 96 to 255 s each on 16 vCPUs (AMD EPYC, Intel Xeon).", "PBEsol forces on displaced atoms in VASP, 5 runs (16 to 28 atoms): 248 to 1,210 s each on 16 vCPUs (AMD EPYC, Intel Xeon).", "r²SCAN+rVV10 relaxation in VASP, 3 runs (16 to 28 atoms): 703 to 951 s each on 16 vCPUs (AMD EPYC).", "PBEsol permittivity and Born charges by perturbation theory in VASP, 4 runs (16 to 28 atoms): 519 to 1,220 s each on 16 vCPUs (AMD EPYC).", "r²SCAN+rVV10 forces on displaced atoms in VASP, 5 runs (16 to 28 atoms): 659 to 975 s each on 16 vCPUs (AMD EPYC).", "r²SCAN+rVV10 relaxation under constant forces in VASP (28 atoms): 935 s on 16 vCPUs (AMD EPYC).", "r²SCAN+rVV10 levels on a fine mesh in VASP (28 atoms): 473 s on 16 vCPUs (Intel Xeon).", "PBEsol relaxation under constant forces in VASP (28 atoms): 173 s on 16 vCPUs (Intel Xeon).", "PBEsol levels on a fine mesh in VASP, 4 runs (16 to 28 atoms): 185 to 259 s each on 16 vCPUs (AMD EPYC).", "LDA relaxation in VASP, 3 runs (16 to 28 atoms): 158 to 231 s each on 16 vCPUs (AMD EPYC).", "LDA forces on displaced atoms in VASP, 4 runs (16 to 28 atoms): 131 to 408 s each on 16 vCPUs (AMD EPYC, Intel Xeon).", "LDA permittivity and Born charges by perturbation theory in VASP (28 atoms): 994 s on 16 vCPUs (AMD EPYC).", "LDA relaxation under constant forces in VASP (28 atoms): 135 s on 16 vCPUs (AMD EPYC).", "LDA levels on a fine mesh in VASP (28 atoms): 143 s on 16 vCPUs (Intel Xeon).", "HSE06 single point in VASP, 3 runs (16 to 28 atoms): 238 to 908 s each on 32 vCPUs (AMD EPYC, Intel Xeon).", "dielectric-dependent hybrid single point in VASP (28 atoms): 1,135 s on 32 vCPUs (AMD EPYC)."]}